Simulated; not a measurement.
{"formula": "Ag2IF·H2O", "space_group": "P2_1", "property": "relaxed structure and formation energy", "method": {"name": "r²SCAN+rVV10", "program": "dft", "known_error": "On layered crystals in our tests, it missed measured formation enthalpies by 0.08 eV per atom and volumes by 1.9% on average. Its competing phases and elements may have used any of our builds. Put on one zero, their energies agreed within 0.13 meV per atom in nine of ten, but about one magnetic run in fifty ended in another state."}, "notes": ["The values with spin–orbit coupling rest on a further run, with no atom moved. All the others leave it out.", "The hull is built from a list of measured and predicted phases of these elements, in the same method. Most of those were relaxed by a learned potential and then loosely by DFT, which in a few left the potential's cell as it was.", "In our tests the cohesive energies of 22 transition metals missed by 0.4 eV per atom on average, and a compound carries its elements' errors in proportion.", "The formation energy leaves out zero-point energy, which matters with so much hydrogen.", "A label such as Ag1 counts that element's sites, in the structure's order.", "r²SCAN+rVV10 puts Cu's and Ag's filled d levels too high, so such a compound's gap is typically 1 to 2 eV too narrow, and can close."], "caution": "Some of these results are doubtful; see the notes after them.", "values": {"formation_energy_eV_per_atom": -0.896, "energy_above_hull_meV_per_atom": 0, "cohesive_energy_eV_per_atom": 3.21, "band_gap_eV": 1.48, "gap_is_direct": true, "least_direct_gap_eV": 1.48, "density_g_per_cm3": 5.76, "volume_Å3_per_atom": 15.65, "magnetic_order": "none", "formation_energy_with_spin_orbit_eV_per_atom": -0.891, "band_gap_with_spin_orbit_eV": 1.41, "least_direct_gap_with_spin_orbit_eV": 1.41, "dimensions_of_bonding": 3, "is_polar": true, "nearest_neighbours_Å": {"O–H": 0.99, "H–F": 1.53, "Ag–O": 2.3, "Ag–F": 2.34, "Ag–I": 2.77}, "neighbours": {"Ag1": "1 O at 2.30 Å, 1 F at 2.37 Å (O–Ag–F 78°), 3 I (1 at 2.77, 1 at 2.95 and 1 at 3.56 Å) and 2 Ag at 2.82 and 2.90 Å [1 more F at 3.65 Å]", "Ag2": "1 F at 2.34 Å, 1 O at 2.42 Å (F–Ag–O 76°), 2 Ag at 2.82 and 2.90 Å and 3 I (1 at 2.89, 1 at 2.99 and 1 at 3.06 Å)", "O": "2 H at 0.99 and 1.00 Å (109° apart) and 2 Ag at 2.30 and 2.42 Å (Ag–O–Ag 103°)", "H1 and H2": "1 O at 0.99 to 1.00 Å, facing 1 F at 1.53 to 1.57 Å (O–H···F 166 to 176°)", "I": "6 Ag (5 at 2.77 to 3.06 and 1 at 3.56 Å)", "F": "1 H at 1.53 Å (bonded to another atom) and 2 Ag at 2.34 and 2.37 Å (Ag–F–Ag 103°)"}, "lowest_mixture_of_other_formulas": [{"formula": "Ag2IF", "space_group": "P2_1/m", "share_of_atoms": 0.571, "formation_energy_eV_per_atom": -0.752, "structure_is_by_analogy": true}, {"formula": "H2O", "space_group": "R-3", "share_of_atoms": 0.429, "formation_energy_eV_per_atom": -1.067, "structure_is_from": "the Materials Project"}], "energy_above_that_mixture_meV_per_atom": -9}, "structure": {"cell": {"a": 4.644, "b": 7.849, "c": 6.063, "beta": 97.61}, "sites": [["Ag", "2a", 0.0061, 0, 0.2868], ["Ag", "2a", 0.1017, 0.6342, 0.3007], ["O", "2a", 0.2345, 0.9861, 0.9726], ["H", "2a", 0.2818, 0.8639, 0.9545], ["H", "2a", 0.4196, 1.0525, 0.9953], ["I", "2a", 0.3369, 0.2991, 0.4769], ["F", "2a", 0.3086, 0.6642, -0.0289]], "relaxed_in": "r²SCAN+rVV10", "before_relaxation": {"source": "a calculated one from the Materials Project", "space_group": "P2_1", "cell": {"a": 4.861, "b": 7.907, "c": 6.505, "beta": 91.19}, "sites": [["Ag", "2a", 0.0017, 0, 0.2779], ["Ag", "2a", 0.0225, 0.5382, 0.2941], ["O", "2a", 0.2605, 0.9305, 0.9893], ["H", "2a", 0.2922, 0.8047, 0.9884], ["H", "2a", 0.443, 0.9924, 0.9911], ["I", "2a", 0.3173, 0.2638, 0.4955], ["F", "2a", 0.2906, 0.6054, 0.0025]]}}, "notes_on_the_results": {"notes": ["DFT reaches this structure both by itself and after a learned potential has taken the relaxation's first steps. No distortion of lower symmetry was looked for, except any that an order of spins or orbitals brings, so the crystal may be unstable against one.", "The crystal's relaxation moved far from the starting structure.", "Through its 1 O, 3 I and 1 F, each Ag shares edges with 4 Ag, and corners with 9 Ag (Ag–I–Ag 93 to 152°).", "The crystal's strongest bonds, judged by their lengths, formed layers before its relaxation, and now form a three-dimensional network. A bond that joins them, Ag–I, has shortened from 3.90 to 3.06 Å.", "The formation energy is relative to fcc Ag, O₂ molecules, H₂ molecules, solid I₂ and F₂ molecules.", "No moments survive from a start with parallel spins.", "The band gap is direct, at Γ."]}, "run_times": {"relaxation_and_ground_state": ["r²SCAN+rVV10 single point, 3 runs (14 atoms): from 16 s (36 k-points) to 37 s (40 k-points, spin-polarised) on 4 vCPUs, summing to 83 s.", "r²SCAN+rVV10 single point (14 atoms, 168 k-points): 14 s on 16 vCPUs (AMD EPYC).", "r²SCAN+rVV10 relaxation, 4 runs (14 atoms): from 8 s (36 k-points, 2 steps) to 22 s (40 k-points, 13 steps) on 16 vCPUs (AMD EPYC), summing to 52 s.", "r²SCAN+rVV10 single point with band energies (14 atoms, 40 k-points, bands at 100 k-points): 14 s on 16 vCPUs (AMD EPYC).", "r²SCAN+rVV10 single point with band energies (14 atoms, 40 k-points, bands at 5 k-points): 13 s on 4 vCPUs (AMD EPYC).", "r²SCAN+rVV10+SOC single point with band energies (14 atoms, 36 k-points, bands at 12 k-points): 21 s on 16 vCPUs (AMD EPYC).", "Together these used 33 vCPU-minutes."]}}